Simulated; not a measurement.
{"formula": "TaNi9Sb2", "space_group": "P4/mmm", "property": "relaxed structure and formation energy", "method": {"name": "r²SCAN", "program": "dft", "known_error": "On magnetic metals in our tests, it missed measured formation enthalpies by 0.08 eV per atom and volumes by 2% on average. Its competing phases and elements may have used any of our builds. Put on one zero, their energies agreed within 0.13 meV per atom in nine of ten, but about one magnetic run in fifty ended in another state."}, "notes": ["A learned potential took the relaxation's first steps, and DFT finished it. No distortion of lower symmetry was looked for, except any that an order of spins or orbitals brings, so the crystal may be unstable against one.", "The values with spin–orbit coupling rest on a further run, with no atom moved and the spins started along c. All the others leave it out.", "The hull is built from a list of measured and predicted phases of these elements, in the same method. Most of those were relaxed by a learned potential and then loosely by DFT, which in a few left the potential's cell as it was.", "In our tests the cohesive energies of 22 transition metals missed by 0.4 eV per atom on average, and a compound carries its elements' errors in proportion.", "The states at the Fermi level are averaged over about 0.1 eV.", "A label such as Ni1 counts that element's sites, in the structure's order.", "The formation energy is relative to bcc Ta, ferromagnetic fcc Ni and rhombohedral Sb.", "Our list of phases has no other structure of this formula, so none was compared."], "caution": "Some of these results are doubtful; see the notes after them.", "values": {"formation_energy_eV_per_atom": -0.168, "energy_above_hull_meV_per_atom": 30, "cohesive_energy_eV_per_atom": 4.75, "band_gap_eV": 0.0, "states_at_fermi_level_per_eV_per_atom": 0.46, "unenhanced_sommerfeld_coefficient_mJ_per_K2_per_mol_of_atoms": 1.08, "density_g_per_cm3": 10.61, "volume_Å3_per_atom": 12.43, "magnetic_order": "antiferromagnetic", "kind_of_order_is_decided_in_this_method": false, "net_moment_μB_per_formula_unit": 0.0, "formation_energy_with_spin_orbit_eV_per_atom": -0.168, "band_gap_with_spin_orbit_eV": 0.0, "states_at_fermi_level_with_spin_orbit_per_eV_per_atom": 0.47, "dimensions_of_bonding": 3, "is_polar": false, "nearest_neighbours_Å": {"Ni–Ni": 2.55, "Ta–Ni": 2.55, "Ni–Sb": 2.59}, "neighbours": {"Ta": "12 Ni (8 at 2.55 and 4 at 2.59 Å) [cuboctahedron]", "Ni1": "8 Ni at 2.55 Å and 4 Ta at 2.59 Å [cuboctahedron]", "Ni2": "8 Ni (4 at 2.59 and 4 at 2.64 Å) and 4 Sb at 2.61 Å [cuboctahedron]", "Ni3": "4 Sb at 2.59 Å and 8 Ni (4 at 2.63 and 4 at 2.64 Å) [cuboctahedron]", "Ni4": "2 Ta at 2.55 Å, 8 Ni (2 at 2.55, 4 at 2.59 and 2 at 2.63 Å) and 2 Sb at 2.66 Å [cuboctahedron]", "Sb": "12 Ni (4 at 2.59, 4 at 2.61 and 4 at 2.66 Å) [cuboctahedron]"}, "shortest_distances_of_other_pairs_Å": {"Ta–Ta": 3.67, "Sb–Sb": 3.67, "Ta–Sb": 3.69}, "lowest_mixture_of_other_formulas": [{"formula": "NiSb", "space_group": "P6_3/mmc", "share_of_atoms": 0.333, "formation_energy_eV_per_atom": -0.255, "structure_is_from": "the Materials Project"}, {"formula": "TaNi3", "space_group": "I4/mmm", "share_of_atoms": 0.333, "formation_energy_eV_per_atom": -0.341, "structure_is_from": "the Materials Project"}, {"formula": "Ni", "share_of_atoms": 0.333}], "energy_above_that_mixture_meV_per_atom": 30}, "structure": {"cell": {"a": 3.668, "c": 11.089}, "sites": [["Ta", "1a", 0, 0, 0], ["Ni", "1c", 0.5, 0.5, 0], ["Ni", "2e", 0, 0.5, 0.5], ["Ni", "2h", 0.5, 0.5, 0.3288], ["Ni", "4i", 0, 0.5, 0.1593], ["Sb", "2g", 0, 0, 0.333]], "relaxed_in": "r²SCAN", "before_relaxation": {"source": "a calculated one from the Alexandria database", "space_group": "P4/mmm", "cell": {"a": 3.71, "c": 11.181}, "sites": [["Ta", "1a", 0, 0, 0], ["Ni", "1c", 0.5, 0.5, 0], ["Ni", "2e", 0, 0.5, 0.5], ["Ni", "2h", 0.5, 0.5, 0.329], ["Ni", "4i", 0, 0.5, 0.1596], ["Sb", "2g", 0, 0, 0.3339]]}}, "notes_on_the_results": {"notes": ["The relaxed crystal is itself among the listed phases, one from Alexandria.", "The magnetic order is undecided, since the lowest states are too close to rank with confidence. DFT often gives a metal weak moments that the real one lacks, so this one's may not be real."]}, "run_times": {"relaxation_and_ground_state": ["The learned potential PET-OMat, first guess at the structure, which DFT may not use (12 atoms): 12 s on 4 vCPUs (Intel Xeon).", "r²SCAN single point (12 atoms, 64 k-points, spin-polarised): 10 s on 4 vCPUs (AMD EPYC).", "r²SCAN single point, 2 runs (12 atoms, spin-polarised): 12 s (784 k-points) and 15 s (588 k-points) on 16 vCPUs (AMD EPYC).", "r²SCAN relaxation (12 atoms, 256 k-points, spin-polarised, 6 steps): 11 s on 16 vCPUs (AMD EPYC).", "r²SCAN single point, 9 runs: from 11 s (12 atoms, 200 k-points, light settings) to 1.8 min (24 atoms, 392 k-points, spin-polarised) on 4 vCPUs, summing to 6.1 min.", "r²SCAN single point, 7 runs (spin-polarised, light settings): from 2.8 min (24 atoms, 100 k-points) to 9.9 min (24 atoms, 128 k-points) on 4 vCPUs, summing to 51 min.", "r²SCAN single point with band energies (24 atoms, 392 k-points, bands at 96 k-points, spin-polarised): 74 s on 16 vCPUs (AMD EPYC).", "r²SCAN single point with density of states (24 atoms, 98 k-points, 784-point k-mesh for the density of states, spin-polarised): 47 s on 16 vCPUs (AMD EPYC).", "r²SCAN+SOC single point with density of states (24 atoms, 98 k-points, 784-point k-mesh for the density of states): 18 min on 16 vCPUs (AMD EPYC).", "Together these used 9.2 vCPU-hours."]}}